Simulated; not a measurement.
{"material": "amorphous Y₀.₇P₀.₃O₁.₈ on SiGe", "family": "amorphous insulators on silicon, germanium and other cubic channels", "design": {"channel": "SiGe", "host": "Y", "guest": "P", "share": 0.3, "nitrogen": 0}, "what": "one periodic stack of amorphous Y₀.₇P₀.₃O₁.₈ and SiGe(001), with two interfaces", "formula": "Y28Ge44O88P12Si44", "method": "A stack is periodic, with two abrupt interfaces on SiGe(001), and has no native oxide, interlayer, hydrogen or fixed charge. The insulator has just enough extra anions to take the electrons of the faces' cut bonds. The channel is an unstrained, ordered cell of eight atoms, and not a random alloy. The insulator was melted and quenched between the faces by the learned potential PET-MAD, with every mass set to 25 u, under restraints that keep the channel whole, its back bonds free of anions, the anions apart and the film unpolarised. Then r²SCAN relaxed it for up to about eight steps at one k-point, with the channel's inner planes held, and lined up the two sides by the potentials at their atoms. The insulator's edges are medians over 6 cells of the glass alone, which PET-MAD quenched and r²SCAN relaxed. They are from PBE0 with 1/ε∞ of exact exchange, in one snapshot of PET-MAD's zero-point and 300 K vibrations. The channel's edges are HSE06's at r²SCAN's lattice, with the valence edge raised as spin–orbit coupling raises r²SCAN's. The code is our DFT code, but for the channel's lattice and spin–orbit shift and the glass's ε∞, which are VASP's.", "check_against_measurements": {"summary": "This method failed its check, against internal photoemission from one group on 12 channels and photoemission from seven groups on silicon. Between channels, a change in the insulator's conduction edge over the channel's valence edge was 0.68 eV off (root mean square), where 0.5 was allowed and predicting no change gives 0.70. A change of insulator was 0.69 eV off for electrons, against 0.64, and 0.87 for holes, against 0.92. Without silica, both were about twice as far off as predicting no change. Against internal photoemission, the conduction edges of insulators other than silica lay 0.5 eV too low on silicon, on average, and 0.5 eV too high on germanium. Barriers for holes were 0.7 eV too high on average, and Al₂O₃'s and HfO₂'s on silicon 0.9 to 2.3 eV too high. Nine of the alloy channels weren't compared, SiGe among them. The channel's gap, which the barrier for electrons subtracts, is unchecked, as are the density, the permittivity and the bonds.", "properties": {}}, "caveats": ["The potential feels no long-range field, and it sets where the ions near the interface end up, and so the interface's dipole. Melting eight pairs again in r²SCAN moved their mean barriers by up to 0.7 eV, and the standard errors leave that out.", "A stack has a gap if r²SCAN gives it over 0.3 eV at its one k-point. The others are averaged in, and the mean is unsound if they are the majority.", "By our own rule, a cell is partly crystallised if its cations' strongest Bragg peak is over half a perfect crystal's. Glassy ones have 0.15 to 0.4 of it, and some lie between.", "The hybrid's gaps of these glasses can miss those of real films by about 2 eV either way. Silica's is 9.9 eV against a measured 8.9 (Afanas'ev and Stesmans, 2000)."], "this_stack": {"electron_barrier_ev": 3.604, "hole_barrier_ev": 2.575, "r2scan_gap_at_one_k_point_ev": 0.536}, "mean_of_all_stacks": {"electron_barrier_ev": 2.742, "hole_barrier_ev": 3.435, "percent_with_a_gap": 100.0}, "partly_crystallised": false, "strongest_bragg_peak_of_the_cations": 0.186, "mean_atom_of_the_channel_faces": {"bonds_to_insulator_anions": 1.938, "bonds_to_insulator_cations": 0.0, "bonds_along_the_face": 0.0, "share_with_under_four_bonds": 0.062}, "largest_force_left_ev_angstrom": 0.204, "quench_ps": 13.8, "structure_from_learned_potential": {"lattice_angstrom": [[11.106, 0.0, 0.0], [0.0, 11.106, 0.0], [0.0, 0.0, 31.252]], "sites_fractional": [["Si", 0.0203, 0.0131, 0.4469], ["Ge", 0.2246, 0.2283, 0.4453], ["Si", 0.9854, 0.4605, 0.4489], ["Ge", 0.2662, 0.7685, 0.451], ["Si", 0.4802, 0.9806, 0.443], ["Ge", 0.7647, 0.2701, 0.442], ["Si", 0.5326, 0.5326, 0.4435], ["Ge", 0.7326, 0.743, 0.4356], ["Si", 0.1169, 0.368, 0.3991], ["Ge", 0.3764, 0.1258, 0.4007], ["Si", 0.1255, 0.8752, 0.4024], ["Ge", 0.3799, 0.6296, 0.4018], ["Si", 0.6233, 0.3853, 0.3986], ["Ge", 0.8814, 0.1204, 0.4014], ["Si", 0.6126, 0.8787, 0.3954], ["Ge", 0.8929, 0.6215, 0.4049], ["Si", 0.9995, 0.2459, 0.3547], ["Ge", 0.2466, 0.0009, 0.3561], ["Si", 0.007, 0.7499, 0.3576], ["Ge", 0.2471, 0.501, 0.3581], ["Si", 0.5035, 0.2516, 0.3568], ["Ge", 0.7476, 0.0031, 0.3559], ["Si", 0.4987, 0.7477, 0.3535], ["Ge", 0.7558, 0.5061, 0.3561], ["Si", 0.1223, 0.125, 0.3109], ["Ge", 0.3778, 0.375, 0.3109], ["Si", 0.1223, 0.625, 0.3109], ["Ge", 0.3778, 0.875, 0.3109], ["Si", 0.6223, 0.125, 0.3109], ["Ge", 0.8778, 0.375, 0.3109], ["Si", 0.6223, 0.625, 0.3109], ["Ge", 0.8778, 0.875, 0.3109], ["Si", 0.0027, 0.0, 0.2665], ["Ge", 0.2472, 0.25, 0.2665], ["Si", 0.0027, 0.5, 0.2665], ["Ge", 0.2472, 0.75, 0.2665], ["Si", 0.5027, 0.0, 0.2665], ["Ge", 0.7472, 0.25, 0.2665], ["Si", 0.5027, 0.5, 0.2665], ["Ge", 0.7472, 0.75, 0.2665], ["Si", 0.1223, 0.375, 0.2221], ["Ge", 0.3778, 0.125, 0.2221], ["Si", 0.1223, 0.875, 0.2221], ["Ge", 0.3778, 0.625, 0.2221], ["Si", 0.6223, 0.375, 0.2221], ["Ge", 0.8778, 0.125, 0.2221], ["Si", 0.6223, 0.875, 0.2221], ["Ge", 0.8778, 0.625, 0.2221], ["Si", 0.0027, 0.25, 0.1777], ["Ge", 0.2472, 0.0, 0.1777], ["Si", 0.0027, 0.75, 0.1777], ["Ge", 0.2472, 0.5, 0.1777], ["Si", 0.5027, 0.25, 0.1777], ["Ge", 0.7472, 0.0, 0.1777], ["Si", 0.5027, 0.75, 0.1777], ["Ge", 0.7472, 0.5, 0.1777], ["Si", 0.1223, 0.125, 0.1333], ["Ge", 0.3778, 0.375, 0.1333], ["Si", 0.1223, 0.625, 0.1333], ["Ge", 0.3778, 0.875, 0.1333], ["Si", 0.6223, 0.125, 0.1333], ["Ge", 0.8778, 0.375, 0.1333], ["Si", 0.6223, 0.625, 0.1333], ["Ge", 0.8778, 0.875, 0.1333], ["Si", 0.9975, 0.0059, 0.0878], ["Ge", 0.2432, 0.2557, 0.087], ["Si", 0.0007, 0.5043, 0.0874], ["Ge", 0.2419, 0.7543, 0.0899], ["Si", 0.5052, 0.0035, 0.0901], ["Ge", 0.7418, 0.2514, 0.0892], ["Si", 0.5009, 0.5023, 0.088], ["Ge", 0.7444, 0.7536, 0.0864], ["Si", 0.1201, 0.3845, 0.0405], ["Ge", 0.3851, 0.1317, 0.0471], ["Si", 0.1096, 0.8727, 0.0446], ["Ge", 0.385, 0.6434, 0.0468], ["Si", 0.6093, 0.3654, 0.0437], ["Ge", 0.8777, 0.1393, 0.0439], ["Si", 0.6297, 0.8951, 0.0428], ["Ge", 0.8718, 0.6252, 0.0418], ["Si", 0.9763, 0.2778, 0.9974], ["Ge", 0.2642, 0.9883, 0.0093], ["Si", 0.0022, 0.739, 0.9963], ["Ge", 0.2419, 0.5393, 0.0015], ["Si", 0.5096, 0.2274, 0.9944], ["Ge", 0.7432, 0.0375, 0.9928], ["Si", 0.4877, 0.7918, 0.0028], ["Ge", 0.7536, 0.4716, 0.0017], ["O", 0.4495, 0.6569, 0.8226], ["Y", 0.5035, 0.0007, 0.8216], ["O", 0.3784, 0.7216, 0.8964], ["O", 0.319, 0.5726, 0.7544], ["O", 0.362, 0.4014, 0.5997], ["O", 0.039, 0.2004, 0.9605], ["O", 0.2912, 0.3248, 0.7796], ["P", 0.3534, 0.726, 0.8468], ["Y", 0.3361, 0.9243, 0.9123], ["O", 0.9295, 0.9554, 0.8664], ["Y", 0.2189, 0.1747, 0.8215], ["O", 0.6663, 0.982, 0.8673], ["Y", 0.2184, 0.2396, 0.9259], ["O", 0.1306, 0.9517, 0.6183], ["Y", 0.8976, 0.1645, 0.7418], ["O", 0.6602, 0.0265, 0.6546], ["Y", 0.1542, 0.6492, 0.9118], ["O", 0.7471, 0.6097, 0.7436], ["Y", 0.1461, 0.6953, 0.7174], ["P", 0.022, 0.925, 0.6508], ["Y", 0.5114, 0.584, 0.9223], ["O", 0.3351, 0.0401, 0.6171], ["O", 0.8761, 0.3723, 0.4629], ["Y", 0.3422, 0.2392, 0.6376], ["O", 0.5198, 0.5718, 0.7136], ["Y", 0.6777, 0.9187, 0.7287], ["O", 0.673, 0.0535, 0.5487], ["O", 0.7514, 0.2219, 0.6841], ["O", 0.8253, 0.1715, 0.8061], ["O", 0.5927, 0.8524, 0.7833], ["O", 0.9409, 0.7086, 0.7422], ["O", 0.9447, 0.4342, 0.62], ["P", 0.8327, 0.6787, 0.7122], ["O", 0.2473, 0.5505, 0.5371], ["O", 0.3475, 0.8599, 0.8376], ["O", 0.5845, 0.3621, 0.7477], ["P", 0.6406, 0.611, 0.5976], ["O", 0.5344, 0.2246, 0.6618], ["Y", 0.3341, 0.4678, 0.8233], ["O", 0.136, 0.3192, 0.6434], ["O", 0.6381, 0.5301, 0.6373], ["O", 0.5152, 0.6172, 0.5776], ["O", 0.4934, 0.454, 0.869], ["O", 0.5323, 0.1985, 0.8134], ["O", 0.405, 0.0751, 0.8796], ["O", 0.6922, 0.2884, 0.8778], ["O", 0.8451, 0.9757, 0.753], ["O", 0.5553, 0.7434, 0.9619], ["Y", 0.0362, 0.9879, 0.9244], ["Y", 0.2064, 0.0155, 0.7305], ["P", 0.0796, 0.4223, 0.6177], ["O", 0.7699, 0.8329, 0.4818], ["O", 0.7452, 0.5695, 0.5689], ["O", 0.1059, 0.3978, 0.5661], ["Y", 0.7759, 0.8335, 0.8906], ["O", 0.2671, 0.285, 0.4937], ["P", 0.0268, 0.4304, 0.8747], ["O", 0.9537, 0.9613, 0.4905], ["O", 0.3406, 0.0672, 0.7804], ["O", 0.0349, 0.0116, 0.6884], ["O", 0.1392, 0.5435, 0.6279], ["O", 0.666, 0.6608, 0.8831], ["O", 0.4272, 0.2711, 0.9547], ["O", 0.3836, 0.8846, 0.4603], ["O", 0.8247, 0.759, 0.8261], ["Y", 0.4417, 0.2315, 0.746], ["O", 0.0733, 0.4819, 0.4908], ["O", 0.303, 0.3035, 0.8657], ["Y", 0.6549, 0.6697, 0.81], ["O", 0.0743, 0.4279, 0.8282], ["O", 0.1323, 0.1174, 0.8819], ["O", 0.8646, 0.5867, 0.6779], ["O", 0.3214, 0.6282, 0.6788], ["P", 0.9003, 0.8303, 0.5026], ["O", 0.6308, 0.6342, 0.4564], ["Y", 0.6875, 0.4437, 0.6984], ["O", 0.1616, 0.841, 0.9103], ["Y", 0.6948, 0.3165, 0.8011], ["O", 0.307, 0.8106, 0.6051], ["O", 0.9464, 0.7922, 0.9529], ["O", 0.8459, 0.3638, 0.7477], ["Y", 0.3318, 0.603, 0.6069], ["O", 0.2882, 0.1823, 0.7004], ["O", 0.555, 0.0481, 0.4813], ["P", 0.272, 0.9232, 0.6292], ["O", 0.3589, 0.4115, 0.6989], ["O", 0.3073, 0.5451, 0.9501], ["O", 0.5189, 0.216, 0.5347], ["O", 0.8177, 0.0133, 0.9433], ["O", 0.0895, 0.1741, 0.7601], ["O", 0.8733, 0.3733, 0.9807], ["Y", 0.9535, 0.8748, 0.7966], ["O", 0.3759, 0.8804, 0.9859], ["Y", 0.7382, 0.925, 0.596], ["Y", 0.8055, 0.1244, 0.8716], ["O", 0.1293, 0.4235, 0.9077], ["O", 0.9766, 0.7382, 0.4815], ["O", 0.13, 0.8495, 0.7617], ["O", 0.0834, 0.5121, 0.7352], ["O", 0.229, 0.0467, 0.9579], ["O", 0.0324, 0.7896, 0.6616], ["O", 0.6762, 0.4997, 0.9535], ["O", 0.8779, 0.8284, 0.5508], ["Y", 0.9016, 0.6321, 0.6063], ["O", 0.7744, 0.7872, 0.6922], ["O", 0.6844, 0.7423, 0.6106], ["O", 0.1138, 0.6433, 0.9841], ["O", 0.6182, 0.139, 0.9777], ["O", 0.9281, 0.3371, 0.8816], ["O", 0.0306, 0.6105, 0.5543], ["Y", 0.4964, 0.256, 0.8822], ["O", 0.9075, 0.951, 0.6264], ["O", 0.7116, 0.2073, 0.4921], ["O", 0.4853, 0.4661, 0.4842], ["O", 0.2356, 0.6498, 0.843], ["O", 0.9705, 0.5583, 0.8837], ["O", 0.5963, 0.1015, 0.7244], ["P", 0.6374, 0.146, 0.6786], ["Y", 0.3928, 0.3751, 0.532], ["Y", 0.1725, 0.3418, 0.7234], ["O", 0.7612, 0.4947, 0.8215], ["P", 0.1145, 0.5173, 0.5368], ["O", 0.2744, 0.8993, 0.6779], ["Y", 0.7683, 0.4706, 0.89], ["P", 0.387, 0.5458, 0.7122], ["O", 0.1163, 0.1143, 0.4611], ["Y", 0.9309, 0.5107, 0.7789], ["P", 0.6128, 0.1338, 0.5161]]}, "structure_after_r2scan": {"lattice_angstrom": [[11.106, 0.0, 0.0], [0.0, 11.106, 0.0], [0.0, 0.0, 31.252]], "sites_fractional": [["Si", 0.0282, 0.0071, 0.4466], ["Ge", 0.2296, 0.2266, 0.4462], ["Si", 0.9908, 0.4599, 0.4492], ["Ge", 0.2765, 0.7743, 0.4671], ["Si", 0.4889, 0.9804, 0.4423], ["Ge", 0.7686, 0.2704, 0.4437], ["Si", 0.5308, 0.5331, 0.4431], ["Ge", 0.7326, 0.7402, 0.4341], ["Si", 0.1215, 0.3661, 0.3999], ["Ge", 0.3794, 0.1243, 0.4011], ["Si", 0.1359, 0.8655, 0.4024], ["Ge", 0.3679, 0.638, 0.403], ["Si", 0.6254, 0.3826, 0.3982], ["Ge", 0.8821, 0.1165, 0.4018], ["Si", 0.6144, 0.8756, 0.3943], ["Ge", 0.8964, 0.6209, 0.4057], ["Si", 0.0002, 0.2458, 0.3558], ["Ge", 0.2473, 0.9988, 0.3568], ["Si", 0.0082, 0.7504, 0.3577], ["Ge", 0.2482, 0.5009, 0.3581], ["Si", 0.503, 0.2508, 0.3567], ["Ge", 0.7476, 0.0015, 0.3554], ["Si", 0.4951, 0.7451, 0.3544], ["Ge", 0.7573, 0.5058, 0.3569], ["Si", 0.1223, 0.125, 0.3109], ["Ge", 0.3778, 0.375, 0.3109], ["Si", 0.1223, 0.625, 0.3109], ["Ge", 0.3778, 0.875, 0.3109], ["Si", 0.6223, 0.125, 0.3109], ["Ge", 0.8778, 0.375, 0.3109], ["Si", 0.6223, 0.625, 0.3109], ["Ge", 0.8778, 0.875, 0.3109], ["Si", 0.0027, 0.0, 0.2665], ["Ge", 0.2472, 0.25, 0.2665], ["Si", 0.0027, 0.5, 0.2665], ["Ge", 0.2472, 0.75, 0.2665], ["Si", 0.5027, 0.0, 0.2665], ["Ge", 0.7472, 0.25, 0.2665], ["Si", 0.5027, 0.5, 0.2665], ["Ge", 0.7472, 0.75, 0.2665], ["Si", 0.1223, 0.375, 0.2221], ["Ge", 0.3778, 0.125, 0.2221], ["Si", 0.1223, 0.875, 0.2221], ["Ge", 0.3778, 0.625, 0.2221], ["Si", 0.6223, 0.375, 0.2221], ["Ge", 0.8778, 0.125, 0.2221], ["Si", 0.6223, 0.875, 0.2221], ["Ge", 0.8778, 0.625, 0.2221], ["Si", 0.0027, 0.25, 0.1777], ["Ge", 0.2472, 0.0, 0.1777], ["Si", 0.0027, 0.75, 0.1777], ["Ge", 0.2472, 0.5, 0.1777], ["Si", 0.5027, 0.25, 0.1777], ["Ge", 0.7472, 0.0, 0.1777], ["Si", 0.5027, 0.75, 0.1777], ["Ge", 0.7472, 0.5, 0.1777], ["Si", 0.1223, 0.125, 0.1333], ["Ge", 0.3778, 0.375, 0.1333], ["Si", 0.1223, 0.625, 0.1333], ["Ge", 0.3778, 0.875, 0.1333], ["Si", 0.6223, 0.125, 0.1333], ["Ge", 0.8778, 0.375, 0.1333], ["Si", 0.6223, 0.625, 0.1333], ["Ge", 0.8778, 0.875, 0.1333], ["Si", 0.9987, 0.0035, 0.088], ["Ge", 0.2442, 0.2536, 0.0875], ["Si", 0.0006, 0.5023, 0.0874], ["Ge", 0.2431, 0.752, 0.0899], ["Si", 0.5067, 0.0014, 0.0902], ["Ge", 0.7426, 0.2494, 0.0894], ["Si", 0.5017, 0.5002, 0.0884], ["Ge", 0.7455, 0.7516, 0.087], ["Si", 0.1196, 0.3793, 0.0406], ["Ge", 0.3832, 0.1262, 0.0472], ["Si", 0.1093, 0.868, 0.0444], ["Ge", 0.3869, 0.6405, 0.047], ["Si", 0.6077, 0.3612, 0.0439], ["Ge", 0.8778, 0.1351, 0.044], ["Si", 0.6293, 0.8893, 0.0428], ["Ge", 0.8685, 0.62, 0.0416], ["Si", 0.9763, 0.2724, 0.9972], ["Ge", 0.2667, 0.9785, 0.0099], ["Si", 0.0019, 0.7316, 0.9973], ["Ge", 0.2419, 0.5339, 0.0038], ["Si", 0.5085, 0.2208, 0.9951], ["Ge", 0.7415, 0.0319, 0.9941], ["Si", 0.4898, 0.7845, 0.0024], ["Ge", 0.7528, 0.463, 0.0016], ["O", 0.4503, 0.6449, 0.8251], ["Y", 0.5066, 0.9815, 0.8214], ["O", 0.3752, 0.7121, 0.8978], ["O", 0.3199, 0.5584, 0.7574], ["O", 0.3677, 0.3783, 0.6007], ["O", 0.0373, 0.1927, 0.9604], ["O", 0.2915, 0.3047, 0.7806], ["P", 0.353, 0.7141, 0.848], ["Y", 0.3305, 0.9163, 0.912], ["O", 0.9275, 0.9392, 0.8676], ["Y", 0.225, 0.1512, 0.8225], ["O", 0.6652, 0.9579, 0.8681], ["Y", 0.2181, 0.2263, 0.9264], ["O", 0.1354, 0.9178, 0.6176], ["Y", 0.8985, 0.1446, 0.7428], ["O", 0.6681, 0.0072, 0.6531], ["Y", 0.1597, 0.637, 0.9138], ["O", 0.754, 0.5896, 0.7451], ["Y", 0.1549, 0.6762, 0.7202], ["P", 0.0273, 0.8936, 0.6505], ["Y", 0.5115, 0.5719, 0.9215], ["O", 0.3376, 0.0125, 0.6181], ["O", 0.8785, 0.3751, 0.4631], ["Y", 0.3484, 0.2112, 0.6363], ["O", 0.5263, 0.553, 0.7217], ["Y", 0.6779, 0.8952, 0.7271], ["O", 0.6815, 0.0442, 0.5473], ["O", 0.7547, 0.1995, 0.6855], ["O", 0.8264, 0.1502, 0.8071], ["O", 0.5957, 0.8332, 0.7828], ["O", 0.9471, 0.6888, 0.7435], ["O", 0.9551, 0.4152, 0.6212], ["P", 0.8397, 0.6574, 0.7137], ["O", 0.2555, 0.5368, 0.5388], ["O", 0.3465, 0.8478, 0.8382], ["O", 0.5939, 0.3352, 0.747], ["P", 0.6437, 0.5959, 0.5994], ["O", 0.5411, 0.2033, 0.659], ["Y", 0.321, 0.4517, 0.8249], ["O", 0.1451, 0.2969, 0.6424], ["O", 0.6327, 0.5242, 0.6412], ["O", 0.5236, 0.5844, 0.5752], ["O", 0.4837, 0.4398, 0.8695], ["O", 0.5379, 0.1799, 0.814], ["O", 0.4063, 0.0619, 0.8783], ["O", 0.6944, 0.2735, 0.8785], ["O", 0.8437, 0.9559, 0.7526], ["O", 0.5571, 0.7306, 0.9621], ["Y", 0.0335, 0.9751, 0.9257], ["Y", 0.21, 0.996, 0.7305], ["P", 0.0896, 0.4022, 0.6178], ["O", 0.7741, 0.8322, 0.479], ["O", 0.7574, 0.5543, 0.5755], ["O", 0.1124, 0.3836, 0.5658], ["Y", 0.7784, 0.8113, 0.8912], ["O", 0.2747, 0.2781, 0.495], ["P", 0.0325, 0.4221, 0.8764], ["O", 0.9616, 0.9534, 0.4895], ["O", 0.3457, 0.0483, 0.78], ["O", 0.0404, 0.9819, 0.6873], ["O", 0.1497, 0.5223, 0.6292], ["O", 0.6679, 0.6414, 0.883], ["O", 0.4266, 0.2598, 0.9545], ["O", 0.3941, 0.8901, 0.4641], ["O", 0.8263, 0.7405, 0.8264], ["Y", 0.4451, 0.2128, 0.7472], ["O", 0.0803, 0.4753, 0.4914], ["O", 0.2995, 0.2852, 0.8661], ["Y", 0.6557, 0.6512, 0.8099], ["O", 0.084, 0.4256, 0.8303], ["O", 0.1394, 0.0946, 0.8831], ["O", 0.8724, 0.562, 0.6804], ["O", 0.3343, 0.6108, 0.6818], ["P", 0.9031, 0.8239, 0.5005], ["O", 0.6276, 0.6354, 0.4556], ["Y", 0.6926, 0.425, 0.6995], ["O", 0.158, 0.8281, 0.9132], ["Y", 0.7008, 0.2985, 0.8019], ["O", 0.317, 0.7833, 0.6064], ["O", 0.9421, 0.7839, 0.9544], ["O", 0.8519, 0.3437, 0.749], ["Y", 0.3455, 0.5787, 0.6106], ["O", 0.2945, 0.1636, 0.7], ["O", 0.5731, 0.0501, 0.4775], ["P", 0.2765, 0.8948, 0.6301], ["O", 0.3663, 0.3954, 0.703], ["O", 0.3087, 0.5366, 0.9526], ["O", 0.5243, 0.2047, 0.5342], ["O", 0.8152, 0.0055, 0.9446], ["O", 0.0929, 0.1516, 0.7595], ["O", 0.8733, 0.3674, 0.9799], ["Y", 0.9533, 0.858, 0.797], ["O", 0.3788, 0.8735, 0.9852], ["Y", 0.742, 0.9086, 0.5941], ["Y", 0.7987, 0.1011, 0.8725], ["O", 0.1342, 0.4133, 0.9096], ["O", 0.9784, 0.73, 0.4796], ["O", 0.1325, 0.8333, 0.7629], ["O", 0.0907, 0.4916, 0.7367], ["O", 0.2281, 0.0371, 0.959], ["O", 0.0383, 0.7581, 0.6619], ["O", 0.6742, 0.4857, 0.9532], ["O", 0.879, 0.8197, 0.5481], ["Y", 0.9186, 0.614, 0.6111], ["O", 0.7819, 0.7637, 0.6922], ["O", 0.6715, 0.7329, 0.6091], ["O", 0.1126, 0.6357, 0.9855], ["O", 0.6188, 0.1342, 0.9787], ["O", 0.9361, 0.326, 0.8808], ["O", 0.0391, 0.5985, 0.5561], ["Y", 0.4959, 0.2432, 0.8817], ["O", 0.9117, 0.9144, 0.6262], ["O", 0.7216, 0.2105, 0.4947], ["O", 0.4834, 0.4622, 0.4825], ["O", 0.2342, 0.6401, 0.844], ["O", 0.9737, 0.5477, 0.8865], ["O", 0.5937, 0.0774, 0.7223], ["P", 0.6408, 0.1248, 0.6777], ["Y", 0.4039, 0.3671, 0.5332], ["Y", 0.1771, 0.3203, 0.7233], ["O", 0.766, 0.477, 0.8224], ["P", 0.1225, 0.5055, 0.5381], ["O", 0.2759, 0.8727, 0.679], ["Y", 0.7738, 0.454, 0.891], ["P", 0.3938, 0.5286, 0.7167], ["O", 0.1212, 0.1103, 0.4601], ["Y", 0.936, 0.4926, 0.7795], ["P", 0.6232, 0.1285, 0.5157]]}, "definitions": "The barrier for holes is the channel's valence edge less the insulator's, and that for electrons is the insulator's conduction edge less the channel's. By our own rule, the glass's valence edge passes over one filled level for every 20 anions, which in oxides usually puts it 0.2 to 0.7 eV under the highest, and with nitrogen can put it further. Its conduction edge passes over up to as many empty levels that are spread over fewer than ten atoms.", "run_times": ["r²SCAN and HSE06 on the channel's crystal in our DFT code (8 atoms): 40 s on 16 vCPUs (AMD EPYC).", "melt, quench and vibrations of the glass with PET-MAD, 6 runs (101 atoms): 1,452 to 2,289 s each on 4 vCPUs (AMD EPYC).", "r²SCAN relaxation of the glass in our DFT code, 6 runs (101 atoms): 129 to 437 s each on 16 vCPUs (AMD EPYC).", "levels of the glass in our DFT code, once with HSE06 and twice with dielectric-dependent PBE0, 6 runs (101 atoms): 184 to 382 s each on 16 vCPUs (AMD EPYC).", "melt and quench of the insulator on the channel with PET-MAD, 10 runs (216 atoms): 576 to 1,354 s each on 16 vCPUs (AMD EPYC, Intel Xeon).", "r²SCAN relaxation of the stack in our DFT code, 10 runs (216 atoms): 161 to 466 s each on 16 vCPUs (AMD EPYC, Intel Xeon)."]}